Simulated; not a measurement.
{"formula": "SrY3Ru", "space_group": "Pmma", "property": "Bader charges", "method": {"name": "r²SCAN, with Bader's analysis of the density", "program": "our DFT code", "known_error": "In our tests on over 100 crystals, our DFT code's and VASP's mean charges of an element differed by 0.01 e in the median, and by about 0.3 e at most, in perchlorates, where our DFT code's match a calculation with all the electrons."}, "notes": ["Sites are numbered by element in the order of the structure's list, and are given only where an element's atoms differ by 0.05 e or more.", "A Bader charge is not an oxidation state: in a salt it's usually smaller, and in an alloy it also counts how the atoms share the space.", "Our own script averages the atoms' charges, and gives any maximum of the density on a bond between two like atoms of a non-metal or metalloid to those atoms.", "Electrons between the atoms, as in an electride, count as an atom's unless the density has a maximum there.", "The remaining notes are on the crystal's structure and ground state.", "r²SCAN can give a metal moments that are too large, or that the real one lacks, and can choose the wrong order."], "caution": "The crystal's structure or ground state is in some doubt; see the notes after the results.", "values": {"mean_charges_e": {"Sr": 0.96, "Y": 0.59, "Ru": -2.74}, "charges_of_unlike_sites_e": {"Y1": 0.69, "Y2": 0.54}, "mean_basin_volumes_Å3": {"Sr": 27.3, "Y": 32.4, "Ru": 39.2}}, "structure": {"cell": {"a": 6.254, "b": 7.864, "c": 6.656}, "sites": [["Sr", "2e", 0.25, 0, 0.3151], ["Y", "2f", 0.25, 0.5, 0.3404], ["Y", "4k", 0.25, 0.2577, 0.8276], ["Ru", "2b", 0, 0.5, 0]], "relaxed_in": "r²SCAN", "starting_structure": "a calculated one from the Alexandria database"}, "ground_state": {"method": "r²SCAN", "program": "our DFT code", "energy_above_hull_meV_per_atom": 47, "magnetic_order": "ferromagnetic", "kind_of_order_is_decided_in_this_method": false}, "notes_on_the_results": {"notes": ["The remaining notes are on the crystal's structure and ground state.", "The magnetic order is undecided, since a rougher run with opposed spins, which are slight within the atomic spheres, ended near or below parallel spins and wasn't followed up."]}, "run_times": {"this_property": ["Our DFT code, r²SCAN single point with Bader charges (10 atoms, 256 k-points, spin-polarised): 68 s on 16 vCPUs (Intel Xeon)."]}}